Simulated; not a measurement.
{"formula": "Mo2PtC", "space_group": "P-3m1", "property": "Bader charges", "method": {"name": "r²SCAN, with Bader's analysis of the density", "program": "our DFT code", "known_error": "In our tests on over 100 crystals, our DFT code's and VASP's mean charges of an element differed by 0.01 e in the median, and by about 0.3 e at most, in perchlorates, where our DFT code's match a calculation with all the electrons."}, "notes": ["A Bader charge is not an oxidation state: in a salt it's usually smaller, and in an alloy it also counts how the atoms share the space.", "Our own script averages the atoms' charges, and gives any maximum of the density on a bond between two like atoms of a non-metal or metalloid to those atoms.", "Electrons between the atoms, as in an electride, count as an atom's unless the density has a maximum there.", "The values leave out spin–orbit coupling."], "structure": {"cell": {"a": 2.915, "c": 7.039}, "sites": [["Mo", "2d", "1/3", "2/3", 0.3192], ["Pt", "1a", 0, 0, 0], ["C", "1b", 0, 0, 0.5]], "relaxed_in": "r²SCAN", "starting_structure": "a calculated one from the Alexandria database"}, "values": {"mean_charges_e": {"Mo": 1.06, "Pt": -0.71, "C": -1.41}, "mean_basin_volumes_Å3": {"Mo": 12.4, "Pt": 18.3, "C": 8.6}}, "ground_state": {"method": "r²SCAN", "program": "our DFT code", "energy_above_hull_meV_per_atom": 109, "magnetic_order": "none"}, "run_times": {"this_property": ["Our DFT code, r²SCAN single point with Bader charges (4 atoms, 4,608 k-points): 17 s on 4 vCPUs (AMD EPYC)."]}}